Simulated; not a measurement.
{"formula": "BaLa2Te3", "space_group": "Immm", "property": "electric field gradients and quadrupole couplings", "method": {"name": "r²SCAN+rVV10", "program": "dft", "known_error": "In our tests on 74 crystals, 83 quadrupole couplings of various elements lay typically 10% from the measured ones, and within 25% four times in five, though small ones can be far off."}, "notes": ["The gradients are for atoms at rest. Vzz is the tensor's principal value of largest size. A coupling is the size of eQVzz/h, for the isotope's tabulated quadrupole moment Q (Stone, IAEA, INDC(NDS)-0833, 2021). A site's number counts its element's sites in the structure's order.", "Spin–orbit coupling is left out, which can move the gradients at and beside Te. In our tests it moved some heavy elements' by next to nothing, and Bi's in Bi₂Se₃ by over half."], "caution": "Some of these results are doubtful; see the notes after them.", "values": {"sites": {"Ba": {"Vzz_1e21_V_per_m2": -3.97, "asymmetry": 0.43, "isotope": "137Ba", "quadrupole_coupling_size_MHz": 22.6, "highest_NQR_line_MHz": 11.7}, "La": {"Vzz_1e21_V_per_m2": 3.28, "asymmetry": 0.03, "Vzz_axis": "along b (towards a neighbouring Te)", "isotope": "139La", "quadrupole_coupling_size_MHz": 16.4, "highest_NQR_line_MHz": 3.5}, "Te1": {"Vzz_1e21_V_per_m2": -5.96, "asymmetry": 0.13}, "Te2": {"Vzz_1e21_V_per_m2": 4.22, "asymmetry": 0.03}}}, "structure": {"cell": {"a": 4.649, "b": 6.634, "c": 14.093}, "sites": [["Ba", "2a", 0, 0, 0], ["La", "4i", 0, 0, 0.3381], ["Te", "2d", 0.5, 0, 0.5], ["Te", "4j", 0.5, 0, 0.1768]], "relaxed_in": "r²SCAN+rVV10", "starting_structure": "a calculated one from the Alexandria database"}, "ground_state": {"method": "r²SCAN+rVV10", "program": "dft", "energy_above_hull_meV_per_atom": 43, "magnetic_order": "none"}, "notes_on_the_results": {"notes": ["At Ba, Te1 and Te2, a coarser mesh of k-points may change the gradient by up to a quarter, or by 0.04 × 10²¹ V/m² where it is small.", "The remaining notes are on the crystal's structure and ground state.", "Another structure of this formula, one from OQMD in space group P-3m1, lies 29 meV per atom below the crystal."]}, "run_times": {"this_property": ["r²SCAN+rVV10 single point with electric field gradients, 2 runs (6 atoms): 9 s (960 k-points) and 37 s (2,000 k-points) on 16 vCPUs."]}}